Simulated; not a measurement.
{"series": "A free film of ZrO2 with faces that come from the fluorite cube's {100}, 6 layers of cations thick, at its crystal's own lattice, with 1 × (O replaced by 2 Cl) on each face of the cell", "what_changes": "the phase and its face", "about": "These values are gathered from the members' own records, and the series may have further members that aren't given here. A pair of members is compared in the methods that have both. The methods disagree on it if two put it in opposite orders, each by more than any stated margin, and it's otherwise too close to tell if one is within that margin. Signs are counted likewise. A percentage is null where the mean size is within the margin. Agreement between methods doesn't show that they're right.", "quantities": [{"quantity": "the mean surface energy of its two faces, against free HCl and H2O at 0 K, in J/m²", "methods_and_checks": ["Single points, in VASP unless another code is named, on r²SCAN+rVV10 structures that the learned potential PET-MAD searched, at 0 K with static nuclei. One-shot HSE06 is HSE06's energy and levels on r²SCAN+rVV10's orbitals, without self-consistency. It hasn't been checked against measurements. A search with twice the effort, from another seed, found a lower form, by over 0.02 J/m², in 3 of 34 films with an ending or moved ions that keep their phase. The largest gain was 0.09 J/m², or 8% of their mean surface energy. The records give the forms so found, but a film with no such start may have missed as much."], "members": [{"member": "monoclinic (P2₁/c), (001)", "r²SCAN+rVV10": 0.665, "r²SCAN": 0.639, "PBEsol": 0.599, "LDA": 0.591, "one-shot HSE06": 0.637, "HSE06": 0.638}, {"member": "monoclinic (P2₁/c), (010)", "note": "It lies on another cut of the crystal than the one that breaks the fewest bonds, on which it ended higher or left its phase. Its cut leaves part of a rumpled layer on each face, so each of its layers here joins parts of two. Like films may lie on either cut, and a difference between them can be mainly due to that. The bare film that its change counts from lies on another cut of the crystal, so that change includes rearranging the film from one cut to the other.", "r²SCAN+rVV10": 0.712, "r²SCAN": 0.59, "PBEsol": 0.557, "LDA": 0.673, "one-shot HSE06": 0.491, "HSE06": 0.491}, {"member": "polar orthorhombic (Pca2₁), (001)", "note": "It has left its phase, as it was cut, and its middle fits the polar orthorhombic (Pca2₁) crystal."}, {"member": "tetragonal (P4₂/nmc), (001)", "note": "A film that we count as having left this phase is 0.63 J/m² lower in r²SCAN+rVV10. Any faces with which it leaves its phase are passed over, so its faces needn't be those that it has at other thicknesses. The bare film that its change counts from is only metastable, 0.03 J/m² over one that has left the phase, in r²SCAN+rVV10."}, {"member": "tetragonal (P4₂/nmc), (110)", "note": "A film that we count as having left this phase is 0.30 J/m² lower in r²SCAN+rVV10. Any faces with which it leaves its phase are passed over, so its faces needn't be those that it has at other thicknesses. It was cut through a plane of cations, which left at least one face grooved or stepped, with its outer plane only partly filled. Its layers here are equal groups of cations in order of their heights as cut, and one may span two planes. It lies on another cut of the crystal than the one that breaks the fewest bonds, on which it ended higher or left its phase. Like films may lie on either cut, and a difference between them can be mainly due to that. The bare film that its change counts from lies on another cut of the crystal, so that change includes rearranging the film from one cut to the other. The bare film that its change counts from is only metastable, 0.54 J/m² over one that has left the phase, in r²SCAN+rVV10.", "r²SCAN+rVV10": 0.955, "r²SCAN": 0.816, "PBEsol": 0.763, "LDA": 0.893, "one-shot HSE06": 0.703, "HSE06": 0.701}]}, {"quantity": "the film's energy over the compound's usual crystal, against free HCl and H2O at 0 K, in meV per cation", "methods_and_checks": ["Single points, in VASP unless another code is named, on r²SCAN+rVV10 structures that the learned potential PET-MAD searched, at 0 K with static nuclei. One-shot HSE06 is HSE06's energy and levels on r²SCAN+rVV10's orbitals, without self-consistency. It hasn't been checked against measurements. A search with twice the effort, from another seed, found a lower form, by over 0.02 J/m², in 3 of 34 films with an ending or moved ions that keep their phase. The largest gain was 0.09 J/m², or 8% of their mean surface energy. The records give the forms so found, but a film with no such start may have missed as much."], "members": [{"member": "monoclinic (P2₁/c), (001)", "r²SCAN+rVV10": 185.6, "r²SCAN": 178.4, "PBEsol": 167.3, "LDA": 165.1, "one-shot HSE06": 177.8, "HSE06": 178.1}, {"member": "monoclinic (P2₁/c), (010)", "note": "It lies on another cut of the crystal than the one that breaks the fewest bonds, on which it ended higher or left its phase. Its cut leaves part of a rumpled layer on each face, so each of its layers here joins parts of two. Like films may lie on either cut, and a difference between them can be mainly due to that. The bare film that its change counts from lies on another cut of the crystal, so that change includes rearranging the film from one cut to the other.", "r²SCAN+rVV10": 198.6, "r²SCAN": 164.4, "PBEsol": 155.1, "LDA": 187.5, "one-shot HSE06": 137.0, "HSE06": 136.8}, {"member": "polar orthorhombic (Pca2₁), (001)", "note": "It has left its phase, as it was cut, and its middle fits the polar orthorhombic (Pca2₁) crystal.", "r²SCAN+rVV10": 337.9, "r²SCAN": 331.3, "PBEsol": 297.1, "LDA": 281.8, "one-shot HSE06": 326.3, "HSE06": 325.0}, {"member": "tetragonal (P4₂/nmc), (001)", "note": "A film that we count as having left this phase is 0.63 J/m² lower in r²SCAN+rVV10. Any faces with which it leaves its phase are passed over, so its faces needn't be those that it has at other thicknesses. The bare film that its change counts from is only metastable, 0.03 J/m² over one that has left the phase, in r²SCAN+rVV10."}, {"member": "tetragonal (P4₂/nmc), (110)", "note": "A film that we count as having left this phase is 0.30 J/m² lower in r²SCAN+rVV10. Any faces with which it leaves its phase are passed over, so its faces needn't be those that it has at other thicknesses. It was cut through a plane of cations, which left at least one face grooved or stepped, with its outer plane only partly filled. Its layers here are equal groups of cations in order of their heights as cut, and one may span two planes. It lies on another cut of the crystal than the one that breaks the fewest bonds, on which it ended higher or left its phase. Like films may lie on either cut, and a difference between them can be mainly due to that. The bare film that its change counts from lies on another cut of the crystal, so that change includes rearranging the film from one cut to the other. The bare film that its change counts from is only metastable, 0.54 J/m² over one that has left the phase, in r²SCAN+rVV10.", "r²SCAN+rVV10": 323.6, "r²SCAN": 304.4, "PBEsol": 288.6, "LDA": 300.6, "one-shot HSE06": 290.0, "HSE06": 288.4}]}, {"quantity": "the film's gap, in eV", "methods_and_checks": ["Single points, in VASP unless another code is named, on r²SCAN+rVV10 structures that the learned potential PET-MAD searched, at 0 K with static nuclei. One-shot HSE06 is HSE06's energy and levels on r²SCAN+rVV10's orbitals, without self-consistency. The crystals' ionisation energies in HSE06, one-shot or self-consistent, against 9 from photoemission on oxides and GaN: 7% off on average (our mark is 10%), and 3 are too large in size; the changes between them are 71% off (mark 50%), and 24 of 27 go the right way. This missed our marks. A search with twice the effort, from another seed, found a lower form, by over 0.02 J/m², in 3 of 34 films with an ending or moved ions that keep their phase. The largest gain was 0.09 J/m², or 8% of their mean surface energy. The records give the forms so found, but a film with no such start may have missed as much. One-shot gaps are wider than self-consistent ones by 10% in TiO2, 32% in CeO2, and within 5% of them in our other compounds that had both."], "members": [{"member": "monoclinic (P2₁/c), (001)", "r²SCAN+rVV10": 4.04, "one-shot HSE06": 5.13, "HSE06": 5.0}, {"member": "monoclinic (P2₁/c), (010)", "note": "It lies on another cut of the crystal than the one that breaks the fewest bonds, on which it ended higher or left its phase. Its cut leaves part of a rumpled layer on each face, so each of its layers here joins parts of two. Like films may lie on either cut, and a difference between them can be mainly due to that. The bare film that its change counts from lies on another cut of the crystal, so that change includes rearranging the film from one cut to the other.", "r²SCAN+rVV10": 4.25, "one-shot HSE06": 5.38, "HSE06": 5.27}, {"member": "polar orthorhombic (Pca2₁), (001)", "note": "It has left its phase, as it was cut, and its middle fits the polar orthorhombic (Pca2₁) crystal.", "r²SCAN+rVV10": 3.25, "one-shot HSE06": 4.37, "HSE06": 4.23}, {"member": "tetragonal (P4₂/nmc), (001)", "note": "A film that we count as having left this phase is 0.63 J/m² lower in r²SCAN+rVV10. Any faces with which it leaves its phase are passed over, so its faces needn't be those that it has at other thicknesses. The bare film that its change counts from is only metastable, 0.03 J/m² over one that has left the phase, in r²SCAN+rVV10."}, {"member": "tetragonal (P4₂/nmc), (110)", "note": "A film that we count as having left this phase is 0.30 J/m² lower in r²SCAN+rVV10. Any faces with which it leaves its phase are passed over, so its faces needn't be those that it has at other thicknesses. It was cut through a plane of cations, which left at least one face grooved or stepped, with its outer plane only partly filled. Its layers here are equal groups of cations in order of their heights as cut, and one may span two planes. It lies on another cut of the crystal than the one that breaks the fewest bonds, on which it ended higher or left its phase. Like films may lie on either cut, and a difference between them can be mainly due to that. The bare film that its change counts from lies on another cut of the crystal, so that change includes rearranging the film from one cut to the other. The bare film that its change counts from is only metastable, 0.54 J/m² over one that has left the phase, in r²SCAN+rVV10.", "r²SCAN+rVV10": 4.26, "one-shot HSE06": 5.48, "HSE06": 5.35}]}, {"quantity": "the crystal's ionisation energy through the film's faces, as their mean, in eV", "methods_and_checks": ["Single points, in VASP unless another code is named, on r²SCAN+rVV10 structures that the learned potential PET-MAD searched, at 0 K with static nuclei. One-shot HSE06 is HSE06's energy and levels on r²SCAN+rVV10's orbitals, without self-consistency. The crystals' ionisation energies in HSE06, one-shot or self-consistent, against 9 from photoemission on oxides and GaN: 7% off on average (our mark is 10%), and 3 are too large in size; the changes between them are 71% off (mark 50%), and 24 of 27 go the right way. This missed our marks. A search with twice the effort, from another seed, found a lower form, by over 0.02 J/m², in 3 of 34 films with an ending or moved ions that keep their phase. The largest gain was 0.09 J/m², or 8% of their mean surface energy. The records give the forms so found, but a film with no such start may have missed as much. One-shot gaps are wider than self-consistent ones by 10% in TiO2, 32% in CeO2, and within 5% of them in our other compounds that had both."], "members": [{"member": "monoclinic (P2₁/c), (001)", "r²SCAN+rVV10": 8.4, "one-shot HSE06": 9.13, "HSE06": 9.1}, {"member": "monoclinic (P2₁/c), (010)", "note": "It lies on another cut of the crystal than the one that breaks the fewest bonds, on which it ended higher or left its phase. Its cut leaves part of a rumpled layer on each face, so each of its layers here joins parts of two. Like films may lie on either cut, and a difference between them can be mainly due to that. The bare film that its change counts from lies on another cut of the crystal, so that change includes rearranging the film from one cut to the other.", "r²SCAN+rVV10": 8.84, "one-shot HSE06": 9.57, "HSE06": 9.57}, {"member": "polar orthorhombic (Pca2₁), (001)", "note": "It has left its phase, as it was cut, and its middle fits the polar orthorhombic (Pca2₁) crystal."}, {"member": "tetragonal (P4₂/nmc), (001)", "note": "A film that we count as having left this phase is 0.63 J/m² lower in r²SCAN+rVV10. Any faces with which it leaves its phase are passed over, so its faces needn't be those that it has at other thicknesses. The bare film that its change counts from is only metastable, 0.03 J/m² over one that has left the phase, in r²SCAN+rVV10."}, {"member": "tetragonal (P4₂/nmc), (110)", "note": "A film that we count as having left this phase is 0.30 J/m² lower in r²SCAN+rVV10. Any faces with which it leaves its phase are passed over, so its faces needn't be those that it has at other thicknesses. It was cut through a plane of cations, which left at least one face grooved or stepped, with its outer plane only partly filled. Its layers here are equal groups of cations in order of their heights as cut, and one may span two planes. It lies on another cut of the crystal than the one that breaks the fewest bonds, on which it ended higher or left its phase. Like films may lie on either cut, and a difference between them can be mainly due to that. The bare film that its change counts from lies on another cut of the crystal, so that change includes rearranging the film from one cut to the other. The bare film that its change counts from is only metastable, 0.54 J/m² over one that has left the phase, in r²SCAN+rVV10.", "r²SCAN+rVV10": 9.12, "one-shot HSE06": 9.84, "HSE06": 9.86}]}, {"quantity": "the energy of the change from the bare film, against free HCl and H2O at 0 K, in eV for each (O replaced by 2 Cl)", "methods_and_checks": ["Single points, in VASP unless another code is named, on r²SCAN+rVV10 structures that the learned potential PET-MAD searched, at 0 K with static nuclei. One-shot HSE06 is HSE06's energy and levels on r²SCAN+rVV10's orbitals, without self-consistency. It hasn't been checked against measurements. A search with twice the effort, from another seed, found a lower form, by over 0.02 J/m², in 3 of 34 films with an ending or moved ions that keep their phase. The largest gain was 0.09 J/m², or 8% of their mean surface energy. The records give the forms so found, but a film with no such start may have missed as much."], "members": [{"member": "monoclinic (P2₁/c), (001)", "r²SCAN+rVV10": -1.945, "r²SCAN": -1.577, "PBEsol": -1.588, "LDA": -2.092, "one-shot HSE06": -1.406, "HSE06": -1.405}, {"member": "monoclinic (P2₁/c), (010)", "note": "It lies on another cut of the crystal than the one that breaks the fewest bonds, on which it ended higher or left its phase. Its cut leaves part of a rumpled layer on each face, so each of its layers here joins parts of two. Like films may lie on either cut, and a difference between them can be mainly due to that. The bare film that its change counts from lies on another cut of the crystal, so that change includes rearranging the film from one cut to the other.", "r²SCAN+rVV10": -1.488, "r²SCAN": -1.335, "PBEsol": -1.295, "LDA": -1.518, "one-shot HSE06": -1.344, "HSE06": -1.347}, {"member": "tetragonal (P4₂/nmc), (001)", "note": "A film that we count as having left this phase is 0.63 J/m² lower in r²SCAN+rVV10. Any faces with which it leaves its phase are passed over, so its faces needn't be those that it has at other thicknesses. The bare film that its change counts from is only metastable, 0.03 J/m² over one that has left the phase, in r²SCAN+rVV10."}, {"member": "tetragonal (P4₂/nmc), (110)", "note": "A film that we count as having left this phase is 0.30 J/m² lower in r²SCAN+rVV10. Any faces with which it leaves its phase are passed over, so its faces needn't be those that it has at other thicknesses. It was cut through a plane of cations, which left at least one face grooved or stepped, with its outer plane only partly filled. Its layers here are equal groups of cations in order of their heights as cut, and one may span two planes. It lies on another cut of the crystal than the one that breaks the fewest bonds, on which it ended higher or left its phase. Like films may lie on either cut, and a difference between them can be mainly due to that. The bare film that its change counts from lies on another cut of the crystal, so that change includes rearranging the film from one cut to the other. The bare film that its change counts from is only metastable, 0.54 J/m² over one that has left the phase, in r²SCAN+rVV10.", "r²SCAN+rVV10": -1.952, "r²SCAN": -1.746, "PBEsol": -1.753, "LDA": -2.078, "one-shot HSE06": -1.787, "HSE06": -1.788}]}, {"quantity": "the mean surface stress, in N/m", "methods_and_checks": ["Single points, in VASP unless another code is named, on r²SCAN+rVV10 structures that the learned potential PET-MAD searched, at 0 K with static nuclei. One-shot HSE06 is HSE06's energy and levels on r²SCAN+rVV10's orbitals, without self-consistency. It hasn't been checked against measurements. A search with twice the effort, from another seed, found a lower form, by over 0.02 J/m², in 3 of 34 films with an ending or moved ions that keep their phase. The largest gain was 0.09 J/m², or 8% of their mean surface energy. The records give the forms so found, but a film with no such start may have missed as much."], "members": [{"member": "monoclinic (P2₁/c), (001)"}, {"member": "monoclinic (P2₁/c), (010)", "note": "It lies on another cut of the crystal than the one that breaks the fewest bonds, on which it ended higher or left its phase. Its cut leaves part of a rumpled layer on each face, so each of its layers here joins parts of two. Like films may lie on either cut, and a difference between them can be mainly due to that. The bare film that its change counts from lies on another cut of the crystal, so that change includes rearranging the film from one cut to the other.", "r²SCAN+rVV10": -0.52}, {"member": "polar orthorhombic (Pca2₁), (001)", "note": "It has left its phase, as it was cut, and its middle fits the polar orthorhombic (Pca2₁) crystal."}, {"member": "tetragonal (P4₂/nmc), (001)", "note": "A film that we count as having left this phase is 0.63 J/m² lower in r²SCAN+rVV10. Any faces with which it leaves its phase are passed over, so its faces needn't be those that it has at other thicknesses. The bare film that its change counts from is only metastable, 0.03 J/m² over one that has left the phase, in r²SCAN+rVV10."}, {"member": "tetragonal (P4₂/nmc), (110)", "note": "A film that we count as having left this phase is 0.30 J/m² lower in r²SCAN+rVV10. Any faces with which it leaves its phase are passed over, so its faces needn't be those that it has at other thicknesses. It was cut through a plane of cations, which left at least one face grooved or stepped, with its outer plane only partly filled. Its layers here are equal groups of cations in order of their heights as cut, and one may span two planes. It lies on another cut of the crystal than the one that breaks the fewest bonds, on which it ended higher or left its phase. Like films may lie on either cut, and a difference between them can be mainly due to that. The bare film that its change counts from lies on another cut of the crystal, so that change includes rearranging the film from one cut to the other. The bare film that its change counts from is only metastable, 0.54 J/m² over one that has left the phase, in r²SCAN+rVV10.", "r²SCAN+rVV10": -0.94}]}]}